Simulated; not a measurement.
{"formula": "PtS2", "space_group": "R-3m", "property": "point defect", "of": {"defect": "Pt vacancy"}, "method": {"name": "r²SCAN+rVV10 supercell at one k-point, searched from several starting structures in PBEsol, corrected for its size, and set against HSE06's band edges", "program": "VASP 6.6.1, with our DFT code for the band edges and the permittivity, and pydefect 0.10.1 for the correction"}, "notes": ["Charges from +2 to −4 were calculated, in a supercell of 48 atoms whose images lie 9.8 Å apart. There, at one mean-value k-point, away from Γ, VASP relaxed 43 defect structures with PBEsol, and then, with r²SCAN+rVV10, the best at each charge that the defect held. A relaxation stops, often at its first step in the second functional, once it is predicted to gain under 4 meV more in the first or 8 meV in the second, and that gain is counted. One that runs out of steps may have up to 50 meV left. The size correction (after Kumagai and Oba) uses a static permittivity of 6.2 to 15.1 by axis.", "The remaining notes are on the crystal's structure and ground state.", "The gap in r²SCAN+rVV10 is typically 20 to 30% too narrow, by our tests."], "caution": "Some of these results are doubtful; see the notes after them.", "values": {"host_band_gap_eV": 1.76, "stable_charges": [2, 1, 0, -1, -2], "transition_levels": [{"charges": "+2/+1", "above_valence_band_eV": 0.18, "below_conduction_band_eV": 1.58}, {"charges": "+1/0", "above_valence_band_eV": 0.52, "below_conduction_band_eV": 1.24}, {"charges": "0/-1", "above_valence_band_eV": 1.24, "below_conduction_band_eV": 0.52}, {"charges": "-1/-2", "above_valence_band_eV": 1.56, "below_conduction_band_eV": 0.2}], "formation_energy_with_fermi_level_at_valence_band_top_eV": {"+2": 2.16, "+1": 2.34, "0": 2.86, "-1": 4.1, "-2": 5.66, "-3": 7.59, "-4": 9.85}, "formation_energy_with_fermi_level_in_mid_gap_eV": 2.86, "growth_for_these_energies": {"favours_the_defect": "most", "chemical_potentials_from_elements_at_0_K_eV": {"Pt": -1.3}, "in_equilibrium_with": ["elemental S"]}, "opposite_growth": {"chemical_potentials_from_elements_at_0_K_eV": {"Pt": -0.77}, "in_equilibrium_with": ["solid PtS from the Materials Project"], "adds_to_formation_energy_eV": 0.54}, "unpaired_electrons": {"+2": 0, "+1": 1, "0": 0, "-1": 1, "-2": null}, "capture_of_a_carrier": {"charge_before": -1, "captures": "hole", "zero_phonon_line_eV": 1.24, "relaxation_energy_eV": 0.19, "mean_phonon_energy_meV": 27, "huang_rhys_factor": 7.1, "classical_barrier_to_nonradiative_capture_eV": 1.4, "emission_peak_if_radiative_eV": 1.04, "emission_width_at_300_K_eV": 0.25}}, "structure": {"cell": {"a": 3.529, "c": 16.569}, "sites": [["Pt", "3a", 0, 0, 0], ["S", "6c", 0, 0, 0.2583]], "relaxed_in": "r²SCAN+rVV10", "starting_structure": "a calculated one from the Open Quantum Materials Database"}, "ground_state": {"method": "r²SCAN+rVV10", "program": "our DFT code", "energy_above_hull_meV_per_atom": 9, "magnetic_order": "none"}, "notes_on_the_results": {"notes": ["Aligned by the mean electrostatic potential, HSE06's valence-band top lies 0.34 eV below r²SCAN+rVV10's, and its conduction-band bottom 0.27 eV above r²SCAN+rVV10's, whose gap is 1.14 eV with the supercell's settings. These values leave out spin–orbit coupling, which widens the ground state's gap by 0.02 eV. Unless it is said below, a deep level stays put while those edges move, so its depth changes by that edge's shift.", "At a charge of −2, its 6 nearest S (at first 2.39 Å away) move by up to 0.4 Å outwards and 0.6 Å inwards, and two S have formed a bond of 2.14 Å. At a charge of −1, with one unpaired electron and 81% of the atoms' spin on two Pt and three S, one S atom nearby moves 2.1 Å, into the empty site, and then has 5 S at 2.26 to 2.69 Å. At a charge of 0, one S atom nearby moves 2.1 Å, into the empty site, and then has 5 S at 2.29 to 2.59 Å. At a charge of +1, with one unpaired electron and 63% of the atoms' spin on two S, its 6 nearest S (at first 2.39 Å away) move by up to 0.5 Å outwards and 0.5 Å inwards, and 4 atoms have between them formed 2 S–S bonds of 2.15 Å. At a charge of +2, one S atom nearby moves 2.1 Å, into the empty site, and then has 5 S at 2.25 to 2.65 Å.", "At a charge of −4 it or the atoms near it can rearrange, but the best such structure that was found misses being stable by 0.67 eV where it comes nearest: its 6 nearest S (at first 2.39 Å away) move about 0.15 Å outwards.", "At a charge of −1 the defect can capture a hole from the valence-band top, which frees 1.24 eV. The atoms then move, by 2.2 amu^½ Å in mass-weighted distance, and give 0.19 eV to phonons, so the emission peaks at 1.04 eV. By the forces that set off that motion, the phonons' mean energy is 27 meV, and so the Huang–Rhys factor is 7.1. That makes the band 0.17 eV wide at half its height in the cold, and 0.25 eV at 300 K. The two states' parabolas cross 1.4 eV up, which is the classical barrier to capture without light. Any error in HSE06's gap passes into these energies. Stiff modes rule the phonons' mean energy, so the Huang–Rhys factor is a lower bound. In our tests in GaN, this method's emission peaks were 0.15 to 0.9 eV too low.", "At a charge of −2 or above, the vacancy's holes can bond the anions around it in many ways. So further starting structures brought those anions together, or moved one towards the empty site. The most promising new structures, if any, were also relaxed in r²SCAN+rVV10, and count where it finds them clearly lower. A still lower one isn't ruled out. The spin isn't settled, since with two unpaired electrons the charge of −2 lies only about 0.10 eV higher than with none. That near the valence-band top, and at so high a charge, (+2/+1) may not lie in the gap at all, given the error of the correction for the cell's size. That near the conduction-band bottom, and at so high a charge, (−1/−2) may not lie in the gap at all, given the error of the correction for the cell's size.", "These further numbers aren't settled. At a charge of −1 the search for a trapped hole found one that is bound by 1.28 eV, but only 18% of it lies on its leading atom. The distortion that traps the hole costs 0.16 eV, so that its light would peak at 0.32 eV.", "At a charge of −3, where it isn't stable, the last carriers may be the band's own, which only so small a cell holds near the defect. The size correction reaches 3.5 eV, so the energy at a charge of −3 and −4 is less sure. The level (+2/+1) lies inside r²SCAN's own valence band, and would leave the gap if it moved with that edge to HSE06's. The level (−1/−2) lies inside r²SCAN's own conduction band, and would leave the gap if it moved with that edge to HSE06's. Each charge's spin was chosen at a k-point that splits degenerate levels, and in PBEsol unless another came close there, so a higher one may be the true one. At a charge of −1, 0 and +2 it has in effect become S on Pt's site beside a vacancy of S. No barrier to that change was calculated, so a plain vacancy may persist, with other levels. Only the nearest neighbours are listed, so longer bonds may be left out.", "The remaining notes are on the crystal's structure and ground state.", "The crystal lies 9 meV per atom above another structure of this formula, a measured one (COD 1541044) in space group P-3m1."], "on_the_method": {"known_error": "This sort of defect wasn't checked systematically, but donors' levels deeper than 0.1 eV were 0.4 eV from measured ones on average, and anion vacancies' 0.6 eV; formation energies were 0.5 eV off for Schottky and Frenkel pairs, nearly all in halides, and a like calculation of neutral oxygen vacancies was 0.8 eV off."}}, "run_times": {"this_property": ["Our DFT code, r²SCAN single point, 2 runs (3 atoms): 4 s (196 k-points) and 9 s (784 k-points) on 4 vCPUs.", "Our DFT code, r²SCAN single point with band energies, 2 runs (3 atoms, 196 k-points): 4 s (bands at 31 k-points) and 5 s (bands at 100 k-points) on 4 vCPUs (Intel Xeon).", "Our DFT code, HSE06 single point with band energies, 2 runs (3 atoms, 256 k-points): 11 s (bands at 1 k-point) and 16 s (bands at 4 k-points) on 16 vCPUs.", "Our DFT code, r²SCAN single point with band energies (3 atoms, 320 k-points, bands at 4 k-points): 4 s on 4 vCPUs (AMD EPYC).", "Our DFT code, r²SCAN DFPT Γ-point phonons, permittivity and Born charges with their ground state (3 atoms, 392 k-points, further k-points of its own for the field's response): 26 s on 4 vCPUs (Intel Xeon).", "pydefect, finite-size charge corrections, 54 runs: 2 to 4 s each on 4 vCPUs, summing to 2.4 min.", "Its runs, timed or not, include those on the perfect crystal, and any on an element, but not those behind its hull of competing phases."]}}